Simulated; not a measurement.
{"formula": "LiPu2Cl6", "space_group": "P2_1/c", "property": "relaxed structure and formation energy", "method": {"name": "r²SCAN+rVV10", "program": "dft", "known_error": "On compounds of Pa to Cm in our tests, with or without rVV10, it missed over 50 measured formation enthalpies by 0.07 to 0.08 eV per atom and 147 volumes by 2.2% on average."}, "notes": ["A learned potential took the relaxation's first steps, and DFT finished it. No distortion of lower symmetry was looked for, except any that an order of spins or orbitals brings, so the crystal may be unstable against one.", "The values with spin–orbit coupling rest on a further run, with no atom moved and the spins started along c. All the others leave it out. With Pa to Cm we haven't tested the coupling's effect on the formation energy against measurement, and it can differ much between functionals and between programs.", "The hull is built from a list of measured and predicted phases of these elements, in the same method. Most of those were relaxed by a learned potential and then loosely by DFT, which in a few left the potential's cell as it was.", "In our tests the cohesive energies of Th to Cm missed by up to 1 eV per atom.", "The density takes Pu's mass number as 244.", "A label such as Cl1 counts that element's sites, in the structure's order.", "The formation energy is relative to bcc Li, distorted δ-Pu (not its usual form, antiferromagnetic in r²SCAN+rVV10, unlike the real metal) and Cl₂ molecules.", "Our list of phases has no other structure of this formula, so none was compared.", "A partly filled 5f shell has several states in r²SCAN, and a calculation can end in one that is up to 0.1 eV per atom above the lowest, with another gap and another ranking of the magnetic orders. In our tests, r²SCAN's volumes for metals with moments on plutonium ran from 6% too small to 10% too large. In our tests, r²SCAN put plutonium's dihalides, Pu₂Cl₅ and Pu₂Br₅ 50 to 150 meV per atom below mixtures of the metal and the trihalide. That is doubtful, since a study of the phase diagram of Pu and PuCl₃ found no lower chloride (Los Alamos report LADC-5728).", "The moments on plutonium are the spins alone, without the orbital moment, which opposes the spin and is usually as large or larger. The real moments on plutonium, and their order, may be quite different, and in many such metals they vanish. With five 5f electrons plutonium's real moment is about 1 μB at most, and with six it is zero, so a larger spin here doesn't mean a larger real moment.", "Plutonium has no stable isotope, so this crystal is radioactive.", "Without a U, r²SCAN+rVV10 can turn an insulating oxide or halide with moments into a metal.", "r²SCAN+rVV10 can give a metal moments that are too large, or that the real one lacks, and can choose the wrong order."], "caution": "Some of these results are doubtful; see the notes after them.", "values": {"formation_energy_eV_per_atom": -2.408, "energy_above_hull_meV_per_atom": 13, "cohesive_energy_eV_per_atom": 4.29, "band_gap_eV": 0.0, "states_at_fermi_level_per_eV_per_atom": 0.96, "unenhanced_sommerfeld_coefficient_mJ_per_K2_per_mol_of_atoms": 2.25, "density_g_per_cm3": 5.7, "volume_Å3_per_atom": 22.9, "magnetic_order": "ferromagnetic", "kind_of_order_is_decided_in_this_method": true, "net_moment_μB_per_formula_unit": 11.0, "formation_energy_with_spin_orbit_eV_per_atom": -2.356, "band_gap_with_spin_orbit_eV": 0.0, "states_at_fermi_level_with_spin_orbit_per_eV_per_atom": 1.12, "dimensions_of_bonding": 3, "is_polar": false, "nearest_neighbours_Å": {"Li–Cl": 2.43, "Pu–Cl": 2.82}, "neighbours": {"Li": "6 Cl (2 at 2.43, 2 at 2.47 and 2 at 2.57 Å) [LiCl₆ octahedron, angles 84 to 96°]", "Pu": "8 Cl at 2.82 to 3.10 Å [1 more Cl at 3.74 Å]", "Cl1": "1 Li at 2.43 Å and 2 Pu at 2.82 and 2.84 Å", "Cl2": "1 Li at 2.57 Å and 3 Pu (1 at 2.87, 1 at 3.00 and 1 at 3.01 Å)", "Cl3": "1 Li at 2.47 Å and 3 Pu (1 at 2.86, 1 at 2.93 and 1 at 3.10 Å)"}, "shortest_distances_of_other_pairs_Å": {"Li–Pu": 3.6}, "lowest_mixture_of_other_formulas": [{"formula": "Pu2Cl5", "space_group": "C2/c", "share_of_atoms": 0.778, "formation_energy_eV_per_atom": -2.505, "structure_is_from": "OQMD"}, {"formula": "LiCl", "space_group": "Fm-3m", "share_of_atoms": 0.222, "formation_energy_eV_per_atom": -2.126, "structure_is_from": "the Materials Project"}], "energy_above_that_mixture_meV_per_atom": 13}, "structure": {"cell": {"a": 6.178, "b": 7.481, "c": 10.764, "beta": 124.07}, "sites": [["Li", "2a", 0, 0, 0], ["Pu", "4e", 0.283, 0.1169, 0.7412], ["Cl", "4e", 0.1399, 0.0316, 0.2595], ["Cl", "4e", 0.2101, 0.6885, 0.0606], ["Cl", "4e", 0.3949, 0.1633, 0.0586]], "relaxed_in": "r²SCAN+rVV10", "before_relaxation": {"source": "a calculated one from the Alexandria database", "space_group": "P2_1/c", "cell": {"a": 6.666, "b": 7.05, "c": 11.096, "beta": 118.04}, "sites": [["Li", "2a", 0, 0, 0], ["Pu", "4e", 0.3274, 0.1122, 0.7794], ["Cl", "4e", 0.0634, 0.06, 0.2325], ["Cl", "4e", 0.2689, 0.6771, 0.0915], ["Cl", "4e", 0.3632, 0.1769, 0.0561]]}}, "notes_on_the_results": {"notes": ["The states at the Fermi level are averaged over about 0.1 eV. Its bands overlap so little that this average may be what gives it most of them, so they and the Sommerfeld coefficient are only rough.", "The crystal's relaxation moved far from the starting structure.", "Through its 6 Cl, Li shares faces with 2 Pu, edges with 4 Pu, and corners with 2 Pu. Through its 8 Cl, Pu shares a face with 1 Li, edges with 2 Li and 4 Pu, and corners with 1 Li and 6 Pu.", "Any gap is under 0.05 eV, as the valence and conduction bands touch or nearly do. They are at most 0.01 eV apart. DFT can miss strong correlation in the 5f bands of plutonium, so the real states at the Fermi level may be quite different.", "Spin–orbit coupling's change in the states at the Fermi level is so large that it may come from a sharp peak in the density of states, and is then unreliable."]}, "run_times": {"relaxation_and_ground_state": ["The learned potential PET-OMat, first guess at the structure, which DFT may not use (18 atoms): 12 s on 4 vCPUs (Intel Xeon).", "r²SCAN+rVV10 single point, 24 runs (spin-polarised): from 41 s (18 atoms, 48 k-points, light settings) to 34 min (36 atoms, 24 k-points, light settings) on 16 vCPUs, summing to 2.4 h.", "r²SCAN+rVV10 single point (36 atoms, 120 k-points, spin-polarised): 63 min on 32 vCPUs (Intel Xeon).", "r²SCAN+rVV10 relaxation, 2 runs (18 atoms, spin-polarised): 16 min (96 k-points, 8 steps) and 23 min (90 k-points, 14 steps) on 16 vCPUs (Intel Xeon).", "r²SCAN+rVV10 relaxation (36 atoms, 48 k-points, spin-polarised, 6 steps): 46 min on 32 vCPUs (Intel Xeon).", "r²SCAN+rVV10 single point, with its SCF unconverged, 2 runs (36 atoms, spin-polarised): 24 min (120 k-points) and 28 min (24 k-points, light settings) on 16 vCPUs (Intel Xeon).", "r²SCAN+rVV10 relaxation, with its SCF unconverged (36 atoms, 48 k-points, spin-polarised): 6.7 min on 16 vCPUs (Intel Xeon).", "r²SCAN+rVV10 single point with band energies, 2 runs (18 atoms, 240 k-points, spin-polarised): 17 min (bands at 21 k-points) and 23 min (bands at 179 k-points) on 16 vCPUs (Intel Xeon).", "r²SCAN+rVV10 single point with density of states (18 atoms, 54 k-points, 432-point k-mesh for the density of states, spin-polarised): 5.7 min on 16 vCPUs (Intel Xeon).", "r²SCAN+rVV10+SOC single point with density of states (18 atoms, 54 k-points, 432-point k-mesh for the density of states): 28 min on 32 vCPUs (Intel Xeon).", "Together these used 150 vCPU-hours."]}}